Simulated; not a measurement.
{"formula": "LiCaAlF6", "space_group": "P-31c", "property": "the elastic constants, and the bulk, shear and Young's moduli", "method": {"name": "small strains, starting from the crystal as relaxed in r²SCAN+D3", "program": "our DFT code", "run_in": "r²SCAN+D3", "as_run": ["Our DFT code strained the relaxed crystal, in r²SCAN+D3."], "in_general": "The cell is strained slightly along each independent direction, its atoms are relaxed, and the elastic constants are read from the stresses, in the ground state's own method and magnetic order. The moduli are Hill's means for a dense polycrystal at 0 K. They say how a perfect crystal gives at first, and nothing of when it yields or breaks. Our DFT code, VASP or ABINIT gives the forces and stresses, and our own scripts fit the constants to them. Outside our DFT code they also relax the atoms, and they correct VASP's stress for its cutoff."}, "notes": ["Our DFT code strained the relaxed crystal, in r²SCAN+D3."], "values": {"bulk_modulus_in_GPa": 77, "shear_modulus_in_GPa": 40, "Young's_modulus_in_GPa": 102}, "structure": {"cell": {"a": 4.968, "c": 9.614}, "sites": [["Li", "2c", "1/3", "2/3", 0.25], ["Ca", "2b", 0, 0, 0], ["Al", "2d", "2/3", "1/3", 0.25], ["F", "12i", 0.0274, 0.3754, 0.6431]], "relaxed_in": "r²SCAN+D3", "starting_structure": "a measured one from the Crystallography Open Database"}, "notes_on_the_results": {"notes": ["Elastic constants in GPa (atoms relaxed under strains of about 1%, x along a and y in the plane of a and b): C₁₁ = 128, C₁₂ = 47.6, C₁₃ = 56.7, C₃₃ = 114, C₄₄ = 55.5, C₁₅ = 20.9.", "A polycrystal, by Hill's mean: bulk modulus 76.9 GPa, shear modulus 39.8 GPa, Young's modulus 102 GPa, Poisson's ratio 0.28."]}, "run_times": {"this_calculation": ["Our DFT code, r²SCAN+D3 relaxation in a fixed cell for the elastic constants, 5 runs (18 atoms, 108 k-points): from 7 s (1 step) to 10 s (4 steps) on 16 vCPUs, summing to 45 s."]}}